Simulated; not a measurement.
{"formula": "La2O2Te", "space_group": "I4/mmm", "property": "point defect", "of": {"defect": "Zr on La's site"}, "method": {"name": "HSE06 supercell at one k-point, with the atoms held where r²SCAN left them after a search in PBEsol, and corrected for its size", "program": "VASP 6.6.1, with our DFT code for the band gap and the permittivities, and pydefect 0.10.1 for the correction", "known_error": "Twenty donors' levels were 0.13 eV from measured ones on average, but the eight deeper than 0.1 eV were 0.3 off and the worst 1.2."}, "notes": ["Charges from +1 to −1 were calculated, in a supercell of 60 atoms whose images lie 11.7 Å apart. There, at one mean-value k-point, away from Γ, VASP relaxed seven defect structures with PBEsol, and then, with r²SCAN, the best at each charge that the defect held. A relaxation stops, often at its first step in the second functional, once it is predicted to gain under 4 meV more in the first or 8 meV in the second, and that gain is counted. One that runs out of steps may have up to 50 meV left. The size correction (after Kumagai and Oba) uses a static permittivity of 16 to 24 by axis.", "The remaining notes are on the crystal's structure and ground state.", "The gap in r²SCAN is typically 20 to 30% too narrow, by our tests.", "With spin–orbit coupling a gap in r²SCAN is usually too narrow, so it needn't be nearer the real one than the gap without."], "caution": "Some of these results are doubtful; see the notes after them.", "values": {"host_band_gap_eV": 2.78, "stable_charges": [1, 0], "transition_levels": [{"charges": "+1/0", "above_valence_band_eV": 1.88, "below_conduction_band_eV": 0.9}]}, "structure": {"cell": {"a": 4.131, "c": 13.159}, "sites": [["La", "4e", 0, 0, 0.3409], ["O", "4d", 0, 0.5, 0.25], ["Te", "2a", 0, 0, 0]], "relaxed_in": "r²SCAN", "starting_structure": "a measured one from the Crystallography Open Database"}, "ground_state": {"method": "r²SCAN", "program": "our DFT code", "energy_above_hull_meV_per_atom": 0, "magnetic_order": "none"}, "notes_on_the_results": {"notes": ["VASP then ran HSE06 on three of the defect's structures and on the perfect cell, with the atoms held. Those are the states that were stable in r²SCAN or might become so, and the hybrid hasn't tested any other charge. The valence-band top is the perfect cell's highest level, moved by r²SCAN's step from its k-point to the true top, and the gap of 2.8 eV is HSE06's by our DFT code. These values leave out spin–orbit coupling, which narrows the ground state's gap by 0.19 eV.", "As the Fermi level rises through the gap, the defect's charge goes from +1 to 0. (+1/0) lies 1.88 eV above the valence-band top and 0.90 eV below the conduction-band bottom. No negative state was found to be stable in the gap (though the crossing (0/−1) lies only 0.01 eV inside the conduction band).", "Counting from the valence-band top, the study from r²SCAN's energies, in the same gap, has (+1/0) at 1.82 eV; (0/−1) at 2.74 eV.", "At a charge of +1, it has 4 O at 2.08 Å, where La had 4 O at 2.39 Å, and lies 0.3 Å off the site. At a charge of 0, with one unpaired electron and 82% of the atoms' spin on one Zr, it has 4 O at 2.10 Å, where La had 4 O at 2.39 Å, and lies 0.4 Å off the site.", "Where Zr has a partly filled d or f shell, its levels are less sure, since its structures and spins are r²SCAN's, and a hybrid too can misplace such a shell. Much of the conduction-band bottom lies on La, whose 4f levels r²SCAN misplaces, so the defect's levels are less sure than usual.", "Places off the site weren't searched at a charge of +1, and so small an ion may lie lower at one. Only the nearest neighbours are listed, so longer bonds may be left out.", "HSE06 often makes so wide a gap too narrow, by a few tenths of an eV or, in the widest, by over 2 eV, so levels may lie further from one edge or both than is given, and one just inside the true gap may be missed."]}, "run_times": {"this_property": ["Our DFT code, r²SCAN single point (5 atoms, 100 k-points): 5 s on 4 vCPUs (AMD EPYC).", "Our DFT code, HSE06 single point with band energies (5 atoms, 147 k-points, bands at 4 k-points): 54 s on 16 vCPUs (AMD EPYC).", "Our DFT code, r²SCAN single point with band energies (5 atoms, 147 k-points, bands at 4 k-points): 6 s on 4 vCPUs (AMD EPYC).", "Our DFT code, r²SCAN DFPT Γ-point phonons, permittivity and Born charges with their ground state (5 atoms, 147 k-points, further k-points of its own for the field's response): 46 s on 4 vCPUs (AMD EPYC).", "pydefect, finite-size charge corrections, 8 runs: 1 to 2 s each on 4 vCPUs (AMD EPYC), summing to 15 s.", "Its runs, timed or not, include those on the perfect crystal, and the semilocal search for the defect's structures."]}}